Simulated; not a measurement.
{"formula": "Hf3Zr3PtBi2", "space_group": "P-62m", "property": "optical response and colour of a metal", "method": {"name": "r²SCAN", "program": "dft", "known_error": "In our tests on 21 metals, its reflectance near 633 nm missed the measured one by 4 percentage points in the median, but by 19 to 28 in copper, TiN and AuAl₂, and in an earlier test by 38 in VN."}, "notes": ["The spectrum is that of independent particles, without local fields or spin–orbit coupling. The free electrons' damping isn't calculated, but taken as 0.1 eV. The transitions between bands are smeared by 0.1 eV, and their lifetimes, which would smooth peaks and dips, are left out.", "A reflectance is a flat surface's at normal incidence, and the colour is that of its mirror reflection in daylight. They and ε are means over polarisations. The film is free-standing and has that mean ε, and the sunlight is AM1.5G. The sphere is far smaller than the wavelength, and a value for a range is a mean over photon energy.", "The lowest plasmon is taken as the first energy at which ε₁ rises through zero with an ε₂ under 2, or under 5 if that zero is sharp. The strongest peak of energy loss can lie far higher. Over 8 eV ε₁ often grazes zero, so the plasmon can be many eV wide, and another zero could have counted. Its energy hasn't been tested against measurement."], "caution": "Some of these results are doubtful; see the notes after them.", "structure": {"cell": {"a": 7.893, "c": 3.73}, "sites": [["Hf", "3f", 0.2446, 0, 0], ["Zr", "3g", 0.5998, 0, 0.5], ["Pt", "1b", 0, 0, 0.5], ["Bi", "2c", "1/3", "2/3", 0]], "relaxed_in": "r²SCAN", "starting_structure": "a calculated one from the Open Quantum Materials Database"}, "values": {"unscreened_plasma_energy_of_free_electrons_eV": 3.26, "least_unscreened_plasma_energy_over_polarisations_eV": 1.55, "polarisation_of_plasmon_and_onset": "along c", "lowest_plasmon_eV": 16.98, "interband_onset_eV": null, "reflectance_percent": {"450 nm": 46, "550 nm": 54, "633 nm": 55, "650 nm": 56}, "permittivity_at_633_nm": {"ε1": 0.74, "ε2": 22}, "interband_ε2": {"0.5 eV": 38, "0.75 eV": 31, "1 eV": 27, "1.25 eV": 29, "1.5 eV": 30, "2 eV": 21, "3 eV": 13, "5 eV": 10}, "colour_CIELAB": {"L*": 78, "a*": -2, "b*": 7, "C*": 7}, "sunlight_absorbed_by_an_opaque_piece_percent": 45, "daylight_through_a_10_nm_film_percent": 23, "width_of_hyperbolic_range_eV": 0.06, "absorption_of_a_small_sphere_in_water_um2_per_um3": {"400 to 700 nm": 15, "700 to 1350 nm": 4.2}, "mean_interband_ε2_from_800_to_2500_nm": 30}, "ground_state": {"method": "r²SCAN", "program": "dft", "energy_above_hull_meV_per_atom": 0, "magnetic_order": "none"}, "notes_on_the_results": {"notes": ["The free electrons' plasma energy is 3.26 eV (1.5 across c and 5.2 along c). The plasmon is given for light polarised along c, where the crystal conducts best. That polarisation's ε₁ first rises through zero at 1.07 eV, but with an ε₂ of 21 that is too damped to count as a plasmon. The lowest zero that is sharp, or has little loss, is the plasmon at 16.98 eV.", "Up to 8 eV, the mean ε₂ of the transitions between bands has a local peak of 38 at 0.5 eV. For light polarised along c, the ε₂ of the transitions between bands is already over 1 at 0.3 eV, the lowest energy that is looked at, so no onset is given. A clear window, in which it stays under 1 just above the plasmon, is looked for only where the plasmon lies under 5 eV.", "At 633 nm, by axis, ε is 3.7 + 22i across c and −5.2 + 22i along c. Depending on the polarisation, it reflects 53% across c and 60% along c, a contrast of 7 points.", "The absorption of a small sphere of it in water has no strong, clear peak between 0.5 and 5 eV, but rises to 47 μm² per μm³ by 5 eV. The sphere's plasmon needs ε₁ near −3.5 and a small ε₂.", "From 0.3 eV, the lowest energy that is looked at, to 0.36 eV the crystal is hyperbolic: ε₁ is negative for one polarisation and positive for another, and in both larger in size than ε₂. The loss matters least at 0.32 eV, where ε is 43 + 40i across c and −198 + 94i along c. Its upper end is set by the positive ε₁, and just beyond it ε is 44 + 44i across c.", "Its free electrons move almost only along one direction. Such a metal often opens a gap by a Peierls distortion, which needs a larger cell or less symmetry than the relaxation allows."]}, "run_times": {"this_property": ["r²SCAN single point with independent-particle optics (9 atoms, 432 k-points, 175 bands, k·p interpolation between the k-points): 2.3 min on 4 vCPUs (AMD EPYC)."]}}